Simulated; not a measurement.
{"material": "amorphous Hf₆₇Y₂₂Lu₁₁ oxide", "family": "amorphous high-κ oxides", "design": {"base": "Hf", "second": "Y", "second_percent": 22, "third": "Lu", "third_percent": 11, "fourth": null, "fourth_percent": 0, "nitrogen": 0}, "nominal_atomic_percent": {"Hf": 23.63, "Lu": 3.88, "O": 64.73, "Y": 7.76}, "method": "One cell of this glass, which learned potentials quenched from the melt and DFT then relaxed. One cell's values scatter about the glass's. Springs kept the hot anions from pairing. So fast a quench leaves more disorder than a real glass has, and the composition may really crystallise or unmix. VASP then calculated the cells in r²SCAN+rVV10 at one k-point, without spin. A cell counts as relaxed if no force is over 0.15 eV/Å. A learned potential proposes how the ions follow a strain or a field, and directions in which it slides are pinned. That can leave one cell's modulus a fifth too high. The moduli are Voigt's averages, an upper bound. Neighbours are counted within 1.32 times the cation's usual distance to its three nearest anions, and their means are over the cations. The mean bond length averages each kind of bond's median. The formation energy is from the elements' crystals and molecules, whose runs had their own cutoff and k-meshes, with no correction. The electrons' responses are plain r²SCAN's. The spectrum is of independent electrons on a finer mesh, with the empty bands raised by HSE06's shift. Tauc's line is fitted where α is 30,000 to 200,000 per cm, and no gap is given where it ends well below the cells' lowest transitions. The index is at 633 nm, from ε∞ in a finite field, with that spectrum's dispersion.", "check_against_measurements": {"summary": "Against measurements on dense films and bulk glasses of oxides and oxynitrides, this method's mean error, and its root-mean-square error in a change, were: density 1% low and 5% (45 cases); Young's modulus 18% low and 21% (29 cases); index 1% high and 3% (34 cases); dielectric constant κ 3% low and 37% (76 cases); Tauc gap 13% low and 23% (31 cases, and 1 with no value). Over amorphous materials of all sorts, they were 1% high and 2% for 50 bond lengths, and 1% high and 13% for 53 coordination numbers. No formation energy or thermal conductivity was compared.", "properties": {"density": {"bar": "met", "least_change_taken_as_resolved": "12%"}, "Young's modulus": {"bar": "missed, with an error in a change of 21% (23% among films), against a bar of 11% and 64% for predicting no change", "least_change_taken_as_resolved": "26%"}, "refractive index": {"bar": "missed, with an error in a change of 4.1% among films, against a bar of 3.5% and 19% for predicting no change", "least_change_taken_as_resolved": "7%"}, "dielectric constant κ": {"bar": "missed, with an error in a change of 37% (45% among films), against a bar of 15% and 90% for predicting no change", "least_change_taken_as_resolved": "57%"}, "Tauc gap": {"bar": "missed, with an error in a change of 23%, against a bar of 9% and 39% for predicting no change", "least_change_taken_as_resolved": "26%"}, "mean bond length": {"bar": "missed, with an error in a change of 2.7% among films, against a bar of 2% and 22% for predicting no change", "least_change_taken_as_resolved": "4%"}, "mean coordination number": {"bar": "missed, with an error in a change of 13% (15% among films), against a bar of 10% and 69% for predicting no change", "least_change_taken_as_resolved": "17%"}}}, "atoms_in_the_cell": {"Hf": 24, "Lu": 4, "O": 66, "Y": 8}, "density_g_per_cm3": 8.585, "youngs_modulus_gpa": 133.352, "mean_coordination": 6.556, "mean_bond_length_angstrom": 2.171, "formation_energy_ev_per_atom": -3.779, "bulk_modulus_gpa": 103.624, "shear_modulus_gpa": 51.867, "failures": [], "structure_from_the_learned_potential": {"cubic_cell_side_angstrom": 10.969, "positions_angstrom": {"Hf": [[9.007, 0.799, 2.175], [7.466, 3.475, 3.78], [4.091, 9.884, 4.753], [1.291, 0.58, 2.745], [0.597, 6.624, 2.416], [8.032, 10.064, 9.436], [4.503, 2.862, 5.958], [10.22, 3.812, 1.999], [0.088, 9.893, 7.718], [10.228, 1.619, 9.973], [9.263, 5.587, 5.205], [9.914, 2.321, 5.73], [7.99, 3.961, 10.744], [5.23, 4.99, 1.031], [5.851, 1.445, 10.315], [4.549, 6.509, 4.739], [10.016, 9.07, 4.333], [8.659, 6.933, 9.011], [5.587, 8.049, 10.17], [3.561, 7.687, 1.838], [4.535, 2.191, 2.643], [1.949, 0.983, 6.11], [7.742, 2.442, 7.952], [1.652, 7.242, 5.769]], "Lu": [[5.777, 10.026, 1.807], [0.189, 4.591, 8.395], [6.535, 5.251, 7.22], [10.625, 9.067, 0.407]], "O": [[10.384, 10.718, 3.205], [8.018, 1.974, 10.048], [7.74, 5.448, 3.772], [2.143, 7.614, 3.324], [10.949, 0.662, 6.553], [5.787, 1.209, 1.282], [8.104, 3.884, 5.921], [6.6, 8.978, 8.45], [0.841, 9.079, 9.543], [5.81, 9.824, 5.886], [9.952, 2.642, 8.185], [4.946, 0.22, 3.486], [9.812, 5.739, 1.675], [3.879, 9.387, 0.871], [1.341, 6.565, 7.567], [9.384, 10.964, 0.308], [8.277, 1.333, 6.475], [3.416, 2.892, 4.158], [6.53, 6.545, 9.181], [2.506, 2.87, 6.588], [10.799, 4.238, 6.233], [6.197, 7.938, 1.183], [2.052, 10.554, 7.641], [5.962, 6.987, 6.04], [3.436, 8.17, 5.773], [8.078, 4.473, 8.823], [6.698, 0.65, 8.494], [8.5, 6.363, 6.976], [1.173, 4.559, 2.293], [1.565, 7.342, 0.793], [2.804, 1.408, 1.764], [10.148, 3.563, 10.812], [5.908, 3.746, 2.543], [7.685, 10.413, 2.769], [8.353, 2.892, 1.791], [9.849, 3.916, 3.964], [10.953, 1.897, 1.764], [9.736, 0.043, 8.789], [3.886, 8.699, 9.218], [4.149, 0.812, 9.572], [0.729, 1.941, 4.549], [10.347, 6.2, 9.504], [4.738, 8.494, 3.439], [2.784, 5.673, 5.216], [4.063, 0.717, 6.176], [8.681, 1.727, 4.035], [3.855, 3.582, 1.119], [9.178, 8.696, 8.047], [1.19, 10.261, 1.219], [8.701, 9.963, 5.413], [8.591, 8.346, 10.556], [6.009, 2.287, 4.613], [4.156, 6.579, 0.041], [0.152, 6.359, 4.51], [2.229, 10.709, 4.417], [8.693, 7.551, 4.51], [6.003, 3.505, 10.572], [1.843, 4.717, 9.748], [1.204, 1.473, 10.093], [5.157, 4.713, 5.551], [7.243, 5.48, 0.817], [10.171, 8.169, 2.364], [6.389, 10.206, 10.669], [0.305, 8.835, 5.903], [4.531, 6.04, 2.695], [5.858, 3.114, 7.547]], "Y": [[2.139, 6.945, 9.621], [7.07, 0.349, 4.831], [1.945, 3.209, 0.339], [8.034, 7.037, 2.186], [1.522, 4.016, 4.636], [2.511, 10.513, 10.381], [7.52, 8.409, 6.382], [4.794, 10.365, 7.912]]}}, "structure_relaxed_by_dft": {"cubic_cell_side_angstrom": 10.93, "positions_angstrom": {"Hf": [[8.946, 0.784, 2.161], [7.42, 3.488, 3.771], [4.071, 9.842, 4.738], [1.288, 0.584, 2.716], [0.603, 6.59, 2.416], [8.001, 10.034, 9.41], [4.49, 2.864, 5.922], [10.222, 3.789, 2.001], [0.074, 9.865, 7.67], [10.187, 1.591, 9.966], [9.239, 5.577, 5.193], [9.872, 2.316, 5.701], [7.992, 3.945, 10.752], [5.224, 4.982, 0.999], [5.85, 1.443, 10.301], [4.537, 6.493, 4.704], [9.944, 9.091, 4.316], [8.61, 6.891, 9.028], [5.55, 8.03, 10.124], [3.556, 7.646, 1.82], [4.533, 2.178, 2.611], [1.942, 0.985, 6.055], [7.728, 2.44, 7.931], [1.649, 7.222, 5.739]], "Lu": [[5.779, 9.972, 1.821], [0.061, 4.605, 8.419], [6.527, 5.232, 7.189], [10.58, 8.96, 0.368]], "O": [[10.344, 10.723, 3.205], [8.013, 1.966, 10.033], [7.711, 5.457, 3.758], [2.168, 7.538, 3.351], [10.902, 0.666, 6.504], [5.918, 1.221, 1.329], [8.07, 3.88, 5.915], [6.548, 8.955, 8.427], [0.837, 9.064, 9.481], [5.783, 9.789, 5.878], [9.897, 2.61, 8.155], [4.915, 0.213, 3.46], [9.779, 5.705, 1.673], [3.857, 9.376, 0.913], [1.273, 6.552, 7.526], [9.325, 10.893, 0.293], [8.222, 1.343, 6.442], [3.395, 2.862, 4.116], [6.467, 6.51, 9.121], [2.5, 2.871, 6.539], [10.744, 4.207, 6.22], [6.117, 7.872, 1.185], [2.05, 10.512, 7.572], [5.941, 6.962, 6.016], [3.421, 8.159, 5.77], [8.177, 4.526, 8.83], [6.676, 0.662, 8.483], [8.515, 6.352, 6.974], [1.194, 4.529, 2.282], [1.564, 7.33, 0.802], [2.815, 1.364, 1.705], [10.158, 3.568, 10.751], [5.89, 3.746, 2.508], [7.718, 10.258, 2.804], [8.336, 2.908, 1.77], [9.78, 3.894, 3.95], [10.875, 1.854, 1.7], [9.695, 0.052, 8.743], [3.843, 8.695, 9.212], [4.135, 0.828, 9.576], [0.721, 1.947, 4.494], [10.361, 6.322, 9.576], [4.745, 8.435, 3.447], [2.81, 5.64, 5.26], [4.053, 0.722, 6.125], [8.617, 1.718, 3.995], [3.878, 3.529, 1.047], [9.129, 8.669, 8.068], [1.145, 10.196, 1.228], [8.675, 9.956, 5.468], [8.484, 8.301, 10.564], [5.972, 2.267, 4.569], [4.12, 6.548, 0.022], [0.19, 6.267, 4.491], [2.211, 10.659, 4.377], [8.685, 7.535, 4.52], [6.02, 3.505, 10.51], [1.805, 4.696, 9.671], [1.202, 1.434, 10.042], [5.2, 4.68, 5.45], [7.232, 5.489, 0.794], [10.149, 8.135, 2.374], [6.34, 10.168, 10.633], [0.288, 8.802, 5.855], [4.504, 5.991, 2.669], [5.835, 3.122, 7.526]], "Y": [[2.079, 6.923, 9.568], [7.031, 0.342, 4.826], [1.959, 3.183, 0.272], [8.007, 7.046, 2.175], [1.526, 4.021, 4.64], [2.503, 10.48, 10.385], [7.49, 8.381, 6.388], [4.738, 10.338, 7.888]]}}, "run_times": ["melt and quench on the learned potential PET-MAD-S 1.6 (with VASP's single points, to correct its pressure), 6 runs (102 atoms): 6,672 to 14,063 s each on 4 vCPUs (AMD EPYC).", "r²SCAN+rVV10 relaxation in VASP, 6 runs (102 atoms): 569 to 4,562 s each on 16 vCPUs (AMD EPYC, Intel Xeon).", "r²SCAN response to a field in VASP, 4 runs (102 atoms): 1,352 to 2,580 s each on 16 vCPUs (AMD EPYC, Intel Xeon).", "r²SCAN+rVV10 force constants in VASP, 4 runs (102 atoms): 826 to 1,081 s each on 16 vCPUs (AMD EPYC, Intel Xeon).", "r²SCAN+rVV10 elastic constants in VASP, 6 runs (102 atoms): 1,476 to 2,511 s each on 16 vCPUs (AMD EPYC, Intel Xeon).", "HSE06 levels in VASP, 4 runs (102 atoms): 399 to 500 s each on 16 vCPUs (AMD EPYC).", "r²SCAN optical spectrum in VASP, 4 runs (102 atoms): 662 to 1,183 s each on 16 vCPUs (AMD EPYC, Intel Xeon)."]}